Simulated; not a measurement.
{"series": "The residual resistivity of Cu (fcc) with Ar on sites of Cu", "what_changes": "their number", "about": "These values are gathered from the members' own records, and the series may have further members that aren't given here. A pair of members is compared in the methods that have both. The methods disagree on it if two put it in opposite orders, each by more than any stated margin, and it's otherwise too close to tell if one is within that margin. Signs are counted likewise. A percentage is null where the mean size is within the margin. Agreement between methods doesn't show that they're right.", "quantities": [{"quantity": "the residual resistivity, in µΩ·cm", "methods_and_checks": ["The Kubo–Greenwood formula on plane-wave DFT in VASP, with our own extrapolation from an added scattering rate η to none, in three random supercells of about 200 sites, with their atoms at rest after relaxations by a learned potential and then PBEsol. The cells' scatter leaves a value unsure by several per cent or more, in all the methods alike, so close members' order is unsure. We didn't calculate whether a crystal would hold so much disorder. We compared about 680 of our results with about 3 defects for each 100 sites, in PBEsol, with the dilute limit by another method and program, which they needn't match exactly. In hosts with ample carriers, about 530 defects with no spin gave a median of 0.99 times that limit, with four fifths between 0.78 and 1.22 times, and all between 0.3 and 2.5. Another 70 weak scatterers, whose limit is under 5 µΩ·cm, gave 0.8 to 2.3 times, and 34 that were run with spin 0.2 to 1.9. In semimetals and other hosts with few carriers, 46 gave 0.1 to 3.3 times. That leaves out the cases that we call unresolved and ten whose guests lay in another place, and no larger amount was compared. The functionals share these errors, so their spread is no bound on them. This method narrowly passed its lab check on crystals. r²SCAN (or PBEsol, for three with moments) was off by a factor of 1.32 on average, where our limit for passing is 1.35, against the measured residual resistivities of 21 crystals with 2 to 26% of vacancies or solutes. It gave 0.6 to 1.3 times the measured value, but 3.5 times for one nitride whose perfect crystal is unstable. It put in the right order all ten pairs that differ only in amount, and whose measured values differ by over 20%. None had interstitials or exchanged atoms, and none was of NiAl, TiN, Ru, Mo, Rh or Ir."], "members": [{"member": "2.9 for each 100 of all its sites", "note": "In the relaxation up to 26% of a cell's atoms on sites moved by over 0.6 Å, so the lattice has partly rebuilt itself, and the name says only how it began. A cell changed its shape by 6%, which a film's surroundings might not allow.", "r²SCAN": 14.7, "PBEsol": 14.5, "LDA": 14.4}, {"member": "5.8 for each 100 of all its sites", "note": "In the relaxation up to 67% of a cell's atoms on sites moved by over 0.6 Å, so the lattice has partly rebuilt itself, and the name says only how it began. A cell changed its shape by 12%, which a film's surroundings might not allow.", "r²SCAN": 31.8, "PBEsol": 31.1, "LDA": 30.9}], "agreement": {"margin": 2.0, "all methods": {"on_each_member's_sign": {"agree": 2, "disagree": 0}, "on_each_pair's_order": {"agree": 1, "disagree": 0}}, "PBEsol against r²SCAN": {"on_each_member's_sign": {"agree": 2, "disagree": 0}, "on_each_pair's_order": {"agree": 1, "disagree": 0}, "mean_difference": -0.45, "mean_absolute_difference_as_percent_of_the_mean_size": 1.9, "mean_absolute_difference_in_changes_between_members_as_percent_of_their_mean_size": 2.9}, "LDA against r²SCAN": {"on_each_member's_sign": {"agree": 2, "disagree": 0}, "on_each_pair's_order": {"agree": 1, "disagree": 0}, "mean_difference": -0.6, "mean_absolute_difference_as_percent_of_the_mean_size": 2.6, "mean_absolute_difference_in_changes_between_members_as_percent_of_their_mean_size": 3.5}}}]}